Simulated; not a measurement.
{"material": "amorphous SiO₂/largely crystalline HfO₂ with an oxide layer of 50% Rb and 50% Tb", "family": "dipole layers between amorphous silica and largely crystalline hafnia", "design": {"dopant": "Rb", "codopant": "Tb", "share": 50}, "added_cations_1e14_per_cm2": {"Rb": 3.63, "Tb": 3.63}, "method": "Learned potentials made this structure. NEP89 quenched the two films, and PET-MAD relaxed them, and then, with every mass set to 25 u, melted the middle of the stack at 5000 K, held it at 3200 K for 4.5 ps, cooled it to 1400 K in 9 ps and then to 100 K, and relaxed it. r²SCAN in our DFT code at 500 eV (PAW, Γ point, dipole correction) then relaxed it for up to 12 steps, towards 0.12 eV/Å. Atoms tagged 0 stayed where the potentials put them, and those tagged 2 moved as one body. The undoped stacks' and crystalline oxides' values were calculated beforehand in our DFT code, with the same PAW files. A threshold shift is the vacuum step of a blank, which is the same stack with a layer of HfO₂, less this stack's. The learned potential is poor for open 4f shells, so it melted Y in place of Tb, and only the DFT relaxation tells the two apart. There Tb is trivalent, with its 4f electrons held in the core, so their levels are left out of the gap.", "check_against_measurements": "This method missed its check: for six elements, differences between mean shifts were 0.32 V off, where 0.25 was allowed and predicting no change gives 0.44. That supports a large change's direction, and not its size. The other quantities are unchecked. No measured shift was compared for Rb. No measured shift was compared for Tb.", "limits": "There is no silicon channel, gate metal or fixed charge, and the layer was put at the interface by hand. The potentials have no explicit long-range electrostatics. PET-MAD's energies favour large dipoles more than r²SCAN's do, so it probably exaggerates differences between layers. The slab's free faces can set its gap. The melt's height is fixed by an assumed volume for each oxide, which the added thickness mostly repeats.", "note": "This is one small glass. Its step scatters from glass to glass by 0.6 to 1.2 V, depending on the layer, so only the mean of many is a prediction. A state's shares are as our DFT code divides it among the atoms, and another division would give other shares.", "caution": "Some of these results are doubtful; see the notes after them.", "zero_of_the_shifts": "The blank only adds HfO₂ to HfO₂, which should shift nothing, yet its vacuum step lies 0.26 ± 0.05 V from that of the stack with no layer, for an unknown cause. So the zero of these shifts is unsure by about that much, and those from the blank were mostly more negative than the measured ones.", "threshold_shift_of_all_cells_V": {"mean": -1.155, "standard_error": 0.095, "cells": 125, "mean_from_the_stack_with_no_layer": -0.887}, "r2SCAN": {"vacuum_step_hafnia_less_silica_eV": 1.175, "slab_gap_eV": 2.938, "highest_filled_state_shares": {"O": 0.95, "Si": 0.0, "Hf": 0.04, "Rb": 0.01, "Tb": 0.01}, "lowest_empty_state_shares": {"O": 0.7, "Si": 0.27, "Hf": 0.0, "Rb": 0.03, "Tb": 0.01}, "threshold_shift_V": -1.629, "largest_force_left_eV_per_angstrom": 0.1, "dopants": {"Rb": {"effective_coordination_number": 6.35, "oxygen_bond_angstrom": 2.966, "share_of_its_oxygens_on_Si": 0.48, "share_of_its_oxygens_on_Hf": 0.52}, "Tb": {"effective_coordination_number": 5.21, "oxygen_bond_angstrom": 2.265, "share_of_its_oxygens_on_Si": 0.29, "share_of_its_oxygens_on_Hf": 0.71}}, "Si_O_Si_bridges": 46, "oxygens_on_one_Si": 4, "O_O_bonds": 0}, "structure_from_the_learned_potentials": {"cell_angstrom": [10.5, 10.5, 30.0], "elements": "O O Si Si Si O O O Si O O Si O O Si O Si O Si Si O O O O O Si O Si O O O O Si O Si Si O O Si O O O O Si O O O O O O Si O O Si O O O O O O Si O Si O Si Si O O O Si Si O O O O O O O Hf O O Hf O Hf O Hf Hf O Hf O Hf Hf O O Hf O O O Hf O O O O O O Hf O O Hf O O Hf O O Hf O Hf O Hf O Hf Hf Hf O Hf O Hf O O O Hf O O O O O O O O O Hf O O Hf Rb O Tb Tb Tb O O Rb Tb O Rb O Rb O O O", "tags": "1110001110011001101110100001111000000010001001111010111100111110101110002211112111212211122112112221222112211121111121111221221112121211221111121111111111111111", "positions_angstrom": [[4.862, 9.368, 11.128], [9.607, 0.743, 10.986], [0.755, 6.388, 11.104], [5.177, 0.056, 7.168], [10.236, 8.836, 7.554], [8.065, 0.122, 8.867], [3.04, 3.424, 12.455], [1.861, 10.168, 10.576], [6.73, 1.578, 12.892], [1.141, 4.42, 7.947], [4.697, 5.555, 5.987], [1.551, 3.358, 11.738], [6.974, 1.062, 14.412], [2.021, 5.082, 5.582], [1.091, 3.98, 6.381], [1.099, 4.918, 11.695], [4.465, 9.13, 12.703], [6.965, 6.523, 7.13], [9.08, 10.052, 10.01], [4.793, 4.855, 9.735], [0.916, 6.301, 9.512], [5.476, 10.496, 8.731], [8.028, 6.764, 9.534], [4.266, 1.364, 6.769], [8.49, 2.088, 7.138], [3.159, 6.142, 6.113], [2.283, 10.496, 5.797], [5.253, 0.25, 10.349], [8.148, 2.357, 12.49], [1.678, 2.429, 10.427], [5.185, 6.245, 10.479], [9.384, 10.019, 6.758], [2.674, 8.983, 6.311], [4.204, 9.258, 6.888], [2.622, 1.268, 6.781], [8.585, 3.684, 6.794], [8.774, 4.814, 7.975], [2.877, 6.382, 7.7], [2.398, 1.053, 9.93], [6.706, 0.15, 6.561], [2.934, 7.616, 5.429], [1.292, 8.655, 7.142], [9.717, 0.766, 13.811], [8.154, 0.487, 7.289], [1.854, 2.555, 6.202], [8.312, 8.947, 10.958], [3.172, 4.776, 9.701], [5.679, 9.273, 17.06], [5.177, 3.642, 10.736], [9.471, 7.399, 7.361], [4.652, 3.636, 12.267], [7.084, 4.106, 6.203], [7.182, 6.806, 12.075], [9.602, 1.538, 12.43], [6.373, 0.847, 11.421], [4.736, 7.52, 12.853], [10.009, 3.853, 5.948], [5.543, 4.683, 8.351], [2.86, 9.426, 12.864], [9.724, 6.713, 11.558], [8.323, 7.332, 10.994], [5.187, 5.076, 12.859], [1.639, 9.101, 11.791], [2.164, 1.002, 8.341], [5.574, 6.437, 12.032], [2.068, 5.464, 8.763], [0.324, 2.663, 12.541], [3.946, 1.222, 10.388], [5.423, 2.551, 13.143], [8.352, 6.4, 7.993], [6.032, 5.204, 6.877], [10.206, 9.215, 9.134], [9.391, 3.259, 22.926], [1.885, 10.12, 22.308], [2.05, 1.595, 20.768], [7.915, 0.732, 17.574], [1.253, 8.181, 15.725], [1.572, 5.118, 17.161], [3.327, 8.52, 22.756], [9.731, 6.034, 16.05], [10.128, 6.065, 18.703], [0.058, 7.472, 17.152], [9.969, 8.604, 24.571], [5.736, 3.557, 21.267], [1.916, 1.525, 24.233], [3.096, 1.483, 22.57], [3.798, 1.85, 19.116], [4.862, 5.567, 21.776], [10.086, 4.456, 17.284], [4.145, 3.302, 22.722], [8.702, 1.341, 22.722], [0.562, 10.37, 20.68], [0.04, 8.525, 20.309], [6.826, 4.676, 23.467], [5.951, 10.421, 21.573], [4.956, 1.991, 17.482], [9.782, 6.954, 22.685], [7.228, 7.666, 24.498], [5.953, 6.54, 23.546], [5.146, 9.827, 13.928], [9.896, 10.095, 22.431], [1.52, 3.476, 22.433], [1.996, 8.571, 24.386], [6.896, 2.014, 22.121], [6.895, 2.595, 19.594], [0.642, 6.846, 24.146], [1.739, 6.735, 22.448], [10.457, 0.168, 16.235], [6.002, 6.893, 20.413], [2.036, 5.03, 20.324], [1.908, 4.951, 24.456], [1.275, 1.163, 17.301], [0.103, 0.565, 18.856], [8.906, 8.579, 17.274], [8.53, 1.593, 19.28], [1.955, 7.344, 18.561], [8.735, 5.163, 22.687], [7.705, 10.402, 20.178], [0.811, 3.305, 20.391], [2.874, 0.038, 18.469], [0.566, 6.617, 20.38], [3.039, 5.096, 22.747], [0.527, 3.308, 24.127], [4.449, 6.786, 19.058], [8.398, 8.463, 23.093], [9.911, 1.343, 24.414], [3.564, 8.655, 19.05], [10.048, 4.946, 21.11], [9.841, 3.248, 18.983], [7.395, 10.256, 23.09], [3.075, 5.26, 18.462], [9.932, 5.134, 24.467], [8.168, 3.638, 16.712], [5.412, 8.311, 22.309], [7.455, 6.872, 22.033], [2.909, 8.47, 20.823], [3.957, 6.687, 23.808], [4.323, 10.444, 22.994], [4.694, 1.422, 20.901], [9.84, 1.63, 21.022], [7.303, 9.251, 18.318], [5.375, 9.284, 19.878], [6.684, 5.013, 20.113], [0.703, 10.193, 24.02], [8.055, 8.765, 14.535], [0.325, 9.266, 12.619], [6.25, 3.97, 18.007], [1.136, 9.957, 14.612], [4.978, 0.433, 15.914], [4.384, 3.757, 19.621], [2.673, 0.702, 15.764], [2.846, 3.578, 15.339], [8.844, 1.61, 15.802], [1.849, 7.508, 11.479], [8.688, 4.899, 13.86], [7.336, 7.496, 19.165], [3.904, 7.173, 15.604], [2.092, 2.819, 18.53], [0.275, 2.738, 16.348], [4.482, 4.895, 17.099]]}, "structure_after_r2SCAN": {"cell_angstrom": [10.5, 10.5, 30.0], "elements": "O O Si Si Si O O O Si O O Si O O Si O Si O Si Si O O O O O Si O Si O O O O Si O Si Si O O Si O O O O Si O O O O O O Si O O Si O O O O O O Si O Si O Si Si O O O Si Si O O O O O O O Hf O O Hf O Hf O Hf Hf O Hf O Hf Hf O O Hf O O O Hf O O O O O O Hf O O Hf O O Hf O O Hf O Hf O Hf O Hf Hf Hf O Hf O Hf O O O Hf O O O O O O O O O Hf O O Hf Rb O Tb Tb Tb O O Rb Tb O Rb O Rb O O O", "tags": "1110001110011001101110100001111000000010001001111010111100111110101110002211112111212211122112112221222112211121111121111221221112121211221111121111111111111111", "positions_angstrom": [[4.892, 9.358, 11.103], [9.611, 0.784, 10.93], [0.768, 6.378, 11.092], [5.177, 0.056, 7.168], [10.236, 8.836, 7.554], [8.065, 0.122, 8.867], [3.054, 3.426, 12.44], [1.932, 10.118, 10.488], [6.754, 1.558, 12.882], [1.141, 4.42, 7.947], [4.697, 5.555, 5.987], [1.565, 3.347, 11.735], [7.014, 1.028, 14.378], [2.021, 5.082, 5.582], [1.091, 3.98, 6.381], [1.106, 4.9, 11.652], [4.488, 9.118, 12.679], [6.965, 6.523, 7.13], [9.087, 10.056, 10.016], [4.796, 4.848, 9.74], [0.908, 6.304, 9.49], [5.476, 10.496, 8.731], [8.039, 6.762, 9.527], [4.266, 1.364, 6.769], [8.49, 2.088, 7.138], [3.159, 6.142, 6.113], [2.283, 10.496, 5.797], [5.275, 0.247, 10.355], [8.152, 2.373, 12.458], [1.704, 2.415, 10.422], [5.197, 6.24, 10.46], [9.384, 10.019, 6.758], [2.674, 8.983, 6.311], [4.204, 9.258, 6.888], [2.622, 1.268, 6.781], [8.585, 3.684, 6.794], [8.774, 4.814, 7.975], [2.877, 6.382, 7.7], [2.429, 1.046, 9.929], [6.706, 0.15, 6.561], [2.934, 7.616, 5.429], [1.292, 8.655, 7.142], [9.704, 0.717, 13.733], [8.154, 0.487, 7.289], [1.854, 2.555, 6.202], [8.308, 8.949, 10.944], [3.175, 4.77, 9.682], [5.6, 9.164, 17.183], [5.182, 3.622, 10.711], [9.471, 7.399, 7.361], [4.67, 3.613, 12.25], [7.084, 4.106, 6.203], [7.195, 6.798, 12.051], [9.596, 1.548, 12.393], [6.412, 0.844, 11.388], [4.735, 7.503, 12.807], [10.009, 3.853, 5.948], [5.543, 4.683, 8.351], [2.88, 9.407, 12.8], [9.742, 6.719, 11.536], [8.338, 7.335, 10.991], [5.219, 5.052, 12.828], [1.68, 9.074, 11.715], [2.164, 1.002, 8.341], [5.591, 6.422, 12.018], [2.068, 5.464, 8.763], [0.33, 2.652, 12.515], [3.973, 1.226, 10.383], [5.427, 2.507, 13.101], [8.352, 6.4, 7.993], [6.032, 5.204, 6.877], [10.206, 9.215, 9.134], [9.604, 3.181, 22.805], [2.098, 10.042, 22.186], [2.267, 1.511, 20.636], [8.009, 0.673, 17.531], [1.072, 8.112, 15.467], [1.778, 5.03, 16.995], [3.54, 8.442, 22.635], [9.783, 6.009, 16.061], [10.481, 6.08, 18.614], [0.063, 7.515, 17.078], [10.182, 8.525, 24.45], [5.938, 3.494, 21.155], [2.128, 1.447, 24.111], [3.309, 1.405, 22.448], [3.961, 1.858, 19.026], [5.08, 5.498, 21.671], [10.326, 4.432, 17.206], [4.357, 3.224, 22.601], [8.915, 1.262, 22.601], [0.776, 10.289, 20.572], [0.341, 8.439, 20.115], [7.039, 4.598, 23.346], [6.153, 10.39, 21.503], [5.077, 2.031, 17.341], [9.994, 6.875, 22.564], [7.441, 7.588, 24.376], [6.166, 6.462, 23.425], [5.178, 9.812, 13.893], [10.109, 10.016, 22.31], [1.733, 3.397, 22.312], [2.209, 8.493, 24.265], [7.107, 1.939, 21.992], [7.023, 2.529, 19.466], [0.855, 6.768, 24.025], [1.952, 6.657, 22.326], [10.522, 0.149, 16.193], [6.24, 6.836, 20.35], [2.182, 5.032, 20.163], [2.121, 4.872, 24.334], [1.407, 1.131, 17.203], [0.294, 0.505, 18.765], [8.891, 8.549, 17.128], [8.686, 1.571, 19.202], [2.466, 7.403, 18.052], [8.948, 5.085, 22.566], [7.981, 10.378, 20.125], [1.012, 3.208, 20.256], [3.157, 0.05, 18.248], [0.691, 6.505, 20.445], [3.252, 5.018, 22.626], [0.74, 3.23, 24.006], [4.753, 6.755, 18.994], [8.611, 8.385, 22.971], [10.124, 1.265, 24.293], [3.902, 8.647, 18.826], [10.19, 4.836, 20.978], [10.01, 3.208, 18.873], [7.608, 10.178, 22.969], [3.269, 5.382, 18.312], [10.145, 5.056, 24.346], [8.319, 3.613, 16.625], [5.625, 8.233, 22.188], [7.688, 6.79, 21.941], [3.213, 8.455, 20.652], [4.17, 6.608, 23.686], [4.536, 10.366, 22.873], [4.886, 1.387, 20.786], [10.068, 1.592, 20.905], [7.384, 9.245, 18.341], [5.682, 9.296, 19.8], [6.92, 4.953, 20.015], [0.916, 10.115, 23.899], [8.083, 8.764, 14.494], [0.321, 9.272, 12.444], [6.403, 3.978, 17.898], [1.099, 9.965, 14.496], [4.933, 0.328, 15.972], [4.543, 3.755, 19.5], [2.715, 0.614, 15.618], [3.105, 3.458, 15.327], [8.906, 1.602, 15.764], [1.896, 7.471, 11.444], [8.696, 4.901, 13.931], [7.642, 7.528, 19.211], [3.595, 7.066, 15.395], [2.203, 2.739, 18.444], [0.414, 2.697, 16.228], [4.642, 4.953, 16.958]]}, "notes_on_the_results": {"known_limit": "Where our DFT code holds a lanthanide's 4f shell in the core, it uses pslibrary's PAW files with an added f projector. That projector was set by agreement with VASP, so a repeat in VASP isn't wholly independent. "}, "run_times": ["melt and quench of 2 cells with the learned potential PET-MAD, 64 runs (160 atoms): 2,003 to 4,885 s each on 4 vCPUs (AMD EPYC, Intel Xeon).", "r²SCAN relaxation in our DFT code, 125 runs (160 atoms): 117 to 984 s each on 16 vCPUs (AMD EPYC, Intel Xeon).", "HSE06 single point in our DFT code, 4 runs (160 atoms): 508 to 634 s each on 16 vCPUs (AMD EPYC)."]}